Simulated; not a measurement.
{"formula": "CdO", "space_group": "R3m", "property": "effective masses", "method": {"name": "r²SCAN without spin–orbit coupling or phonons, as the bare bands' conductivity masses, averaged over each edge's carriers at 300 K", "program": "The DFT code and BoltzTraP2 26.3.1"}, "notes": ["A carrier's mass is the harmonic mean over directions.", "The distance to the next band is the least at one k-point, among the states within 0.1 eV of the edge.", "A density-of-states mass gives the effective density of states at 300 K, and can lie under the conductivity mass where a band isn't parabolic.", "The remaining notes are on the crystal's structure and ground state.", "The gap of an oxide of Zn, Cd, In or tetravalent Sn in r²SCAN is often half the real one."], "caution": "Some of these results are doubtful; see the notes after them.", "values": {"electron_mass_mₑ": 0.064, "electron_masses_by_direction_mₑ": {"in the ab plane": 0.058, "along c": 0.078}, "electron_density_of_states_mass_mₑ": 0.05, "effective_density_of_conduction_states_at_300_K_per_cm3": 2.8e+17, "conduction_bottom_at": "Γ", "distance_to_the_next_conduction_band_eV": 3.07, "hole_mass_mₑ": 1.8, "hole_masses_by_direction_mₑ": {"in the ab plane": 1.6, "along c": 2.6}, "hole_density_of_states_mass_mₑ": 2.8, "effective_density_of_valence_states_at_300_K_per_cm3": 1.2e+20, "valence_top_at": "Γ", "distance_to_the_next_valence_band_eV": 0.0}, "measured": ["Measured on CdO (Fm-3m): electron mass 0.2 m_e (300 K).", "Measured on CdO (Fm-3m): electron mass 0.14 m_e.", "Measured on CdO (Fm-3m): electron mass 0.3 m_e."], "structure": {"cell": {"a": 3.618, "c": 25.872}, "sites": [["Cd", "3a", 0, 0, 0], ["Cd", "3a", 0, 0, 0.2219], ["Cd", "3a", 0, 0, 0.4441], ["O", "3a", 0, 0, 0.0852], ["O", "3a", 0, 0, 0.3075], ["O", "3a", 0, 0, 0.5293]], "relaxed_in": "r²SCAN", "starting_structure": "a calculated one from the Alexandria database"}, "ground_state": {"method": "r²SCAN", "program": "dft", "energy_above_hull_meV_per_atom": 84, "magnetic_order": "none"}, "notes_on_the_results": {"notes": ["Two bands meet at the valence top.", "The gap of these bands, 0.12 eV, is well under HSE06's with spin–orbit coupling, 1.04, so a light band's mass is probably too light.", "The remaining notes are on the crystal's structure and ground state.", "The crystal lies 84 meV per atom above another structure of this formula, a measured one (COD 9006671) in space group Fm-3m."], "on_the_method": {"known_error": "These bands' gap is far from HSE06's, which our tests don't cover, and a light band's mass can then be off by a factor of two or more."}}, "run_times": {"this_property": ["r²SCAN single point with band energies, 6 runs (6 atoms, 338 k-points): from 11 s (bands at 27 k-points) to 30 s (bands at 320 k-points) on 4 vCPUs (AMD EPYC), summing to 1.8 min.", "BoltzTraP2, band interpolation and Boltzmann transport (6 atoms, 6 bands, 241 irreducible k-points): 32 s on 4 vCPUs (AMD EPYC).", "Together these used 9.2 vCPU-minutes."]}}